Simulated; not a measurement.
{"formula": "CsPbBr3", "space_group": "Pnma", "property": "the elastic constants, and the bulk, shear and Young's moduli", "method": {"name": "small strains, starting from the crystal as relaxed in optB86b-vdW", "program": "VASP 6.6.1", "run_in": "optB86b-vdW", "as_run": ["VASP strained the relaxed crystal, in optB86b-vdW."], "by_quantity": ["bulk modulus: optB86b-vdW, Hill's mean"], "in_general": "The cell is strained slightly along each independent direction, its atoms are relaxed, and the elastic constants are read from the stresses, in the ground state's own method and magnetic order. The moduli are Hill's means for a dense polycrystal at 0 K. They say how a perfect crystal gives at first, and nothing of when it yields or breaks. Our DFT code, VASP or ABINIT gives the forces and stresses, and our own scripts fit the constants to them. Outside our DFT code they also relax the atoms, and they correct VASP's stress for its cutoff."}, "notes": ["VASP strained the relaxed crystal, in optB86b-vdW."], "caution": "Some of these results are doubtful; see the notes after them.", "values": {"bulk_modulus_in_GPa": 18, "shear_modulus_in_GPa": 7, "Young's_modulus_in_GPa": 18}, "structure": {"cell": {"a": 8.501, "b": 11.776, "c": 7.847}, "sites": [["Cs", "4c", 0.0781, 0.25, 0.4707], ["Pb", "4a", 0, 0, 0], ["Br", "4c", 0.4953, 0.25, 0.573], ["Br", "8d", 0.1932, 0.5378, 0.6839]], "relaxed_in": "optB86b-vdW", "starting_structure": "a measured one from the Crystallography Open Database"}, "notes_on_the_results": {"notes": ["Elastic constants in GPa (atoms relaxed under strains of about 1%, x along a and y in the plane of a and b): C₁₁ = 31.1, C₁₂ = 13.3, C₁₃ = 17.6, C₂₂ = 38.6, C₂₃ = 13.2, C₃₃ = 16.7, C₄₄ = 5.9, C₅₅ = 12.1, C₆₆ = 7.4.", "A polycrystal, by Hill's mean: bulk modulus 17.8 GPa, shear modulus 6.7 GPa, Young's modulus 17.8 GPa, Poisson's ratio 0.33. The crystal is so anisotropic that the mean is only a rough guide, since Reuss's and Voigt's bounds put the shear modulus between 5.4 and 7.9 GPa."]}, "run_times": {"this_calculation": ["The learned potential PET-OMat, finite-difference Hessian to precondition DFT's relaxation, 7 runs (20 atoms): 9 to 12 s each on 4 vCPUs (AMD EPYC), summing to 72 s.", "VASP, optB86b-vdW relaxation in a fixed cell for the elastic constants, 7 runs (20 atoms, 24 k-points): from 3.8 min (2 steps) to 6.9 min (3 steps) on 32 vCPUs, summing to 38 min.", "Together these used 21 vCPU-hours."]}}